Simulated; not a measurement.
{"property": "hyperfine couplings of a paramagnetic defect, as ESR and ENDOR would see them", "host": "α-quartz SiO₂", "formula": "SiO2", "defect": "Ga on a site of Si next to Zr on a site of Si", "symbol": "Ga_Si–Zr_Si", "charge": 0, "spin_S": "1/2", "method": "Every coupling is calculated by DFT, and not measured, in the plane-wave PAW program VASP 6.6.1 (a patched build), with the tensors as in Szász, Hornos, Marsman and Gali (Phys. Rev. B 88, 075202). Each is under its method's name: the screened hybrid HSE06; DD-PBE0, an unscreened hybrid with a share of 1/ε∞ = 0.417 of exact exchange (with ε∞ from r²SCAN in our DFT code); the meta-GGA r²SCAN; or the GGA PBEsol. With less exact exchange a trapped carrier tends to spread further. The cell has 144 sites, on r²SCAN's lattice from our DFT code, with the Γ point alone, a cutoff of 405 eV and the PAW files Ga_d_GW, O, Si_GW and Zr_sv_GW. The starting structure and the spin came from an earlier search over sites, shapes and spins, in r²SCAN and HSE06 in our DFT code. HSE06 relaxed it at that spin, aiming at forces under 0.05 eV/Å. Each method was then made self-consistent at that one structure and spin, from HSE06's orbitals. The contact term includes VASP's perturbative term for the core's polarisation at O, which VASP finds with a GGA's potential in every method. It leaves out the frozen core's polarisation at Ga, Si and Zr. The calculation is scalar-relativistic, with no spin–orbit coupling, and so has no g shift and no orbital term. It has no vibrations either. Nuclear spins, moments and abundances are from EasySpin's table, after Stone (IAEA INDC(NDS)-0658 and 0650).", "lab_check": "For nuclei other than transition-metal guests' own, the method passed its check against 73 measured couplings of 45 centres: HSE06's median error in a coupling's size was 7%, with 65 within 30%. DD-PBE0's was 7%, r²SCAN's 10% and PBEsol's 19%. HSE06's median error in 16 measured quadrupole couplings' sizes was 8%, and 58 of 71 centres had the point group of their source's model. Signs weren't checked, and many of the measured values were read from abstracts or from others' tables. Another 8 measured centres have no finished calculation.", "known_error": "In tests in HSE06 on a few centres, the largest coupling of the atom with the most spin changed by up to 7% in a cell twice as large (5 centres, in SiC, AlN, Si₃N₄ and HfO₂), by up to 3% with a higher cutoff and finer grids (9 centres), and by under 1% when relaxed further (10). In the first two of those tests, weaker couplings changed by up to 11% and 6%. All of those were at the Γ point. For five more centres in smaller cells of InGaZnO₄, In₂O₃ and ZnO, three of them at a mean-value point, the higher cutoff and finer grids changed none by over 4%. In narrower gaps the spin reaches further, and the errors are larger: for Se⁺ in Si, in PBEsol, 512 sites on a mesh changed the nearest Si's coupling by about 20%, and a weaker one by over a factor of two. Each PAW file was tested on a few small radicals or free ions, against all-electron X2C in PySCF in the same functional, with the coupling's operator by our own code. Each isotope below has VASP's error in a for the worst test with s-like spin, and for the worst with pure p or d spin, whose a comes from polarisation alone, where there was such a test. Those errors are percentages of the all-electron HSE06 value, and a positive one lies on the side away from zero. With p or d spin, much of r²SCAN's and PBEsol's difference from HSE06 in a is this error in the core's treatment, so b and the atoms' spins compare the functionals more fairly. The field gradients weren't tested in that way. Quadrupole couplings of B, Zn, Ga, Ge and In may be somewhat off. Searching 61 defects again, with three times the random moves, found a lower state at 7 of their 183 stable charges (4%).", "definitions": "Couplings are for H = S·A·I, with the state's whole spin S, and include the sign of the isotope's magnetic moment. The isotropic part a is the contact term. The axial part b is half of the dipolar principal value of largest size, so an axial tensor has a + 2b along its axis and a − b across it. At g = 2, 28.0 MHz splits a line by 1 mT. Vzz is the electric field gradient's principal value of largest size, and η is |Vxx − Vyy|/|Vzz|. In the methods other than HSE06, b and Vzz are from the principal values whose axes lie nearest to HSE06's. An atom's spin is the net spin, in electrons, of all the space that is nearer to it than to any other atom, so a vacancy's is shared among its neighbours. The parts by angular momentum are those within its PAW sphere, which misses much of a diffuse orbital and can take in some of a neighbour's. Places are in Å from the defect's middle. They and the axes are in the Cartesian frame of the primitive cell below. A small v is a vacancy.", "notes": ["DD-PBE0 gathers the spin more tightly, and has a force of 0.7 eV/Å at this structure. In a host that screens so weakly HSE06 can still spread a hole too far.", "A small a of Zr is rough, and wasn't used in finding the point group. The couplings were calculated with VASP's fine grid doubled. "], "structure_in_HSE06": {"in_words": "One Ga lies 0.56 Å from a 4-fold site of Si, with 4 O at 1.75 to 1.93 Å. One Zr lies 0.31 Å from a 4-fold site of Si, with 4 O at 1.90 to 2.05 Å. Those two atoms are 3.39 Å apart.", "atoms_as_element_x_y_z_spin": ["Ga -0.39 1.36 0.94 -0.01", "Zr 0.39 -1.36 -0.94 -0.01", "O -0.91 2.78 0.06 0.00", "O 1.34 1.03 1.16 0.00", "O -1.32 0.40 2.14 0.16", "O -0.51 -2.80 -1.79 0.00", "O 1.58 -2.10 0.36 0.01", "O 1.52 -0.67 -2.31 0.00", "O -1.01 -0.01 -0.27 0.80"]}, "spin_on_all_atoms_by_element": {"HSE06": {"Ga": -0.01, "O": 1.02, "Si": 0.0, "Zr": -0.01}, "DD-PBE0": {"Ga": -0.01, "O": 1.01, "Si": 0.0, "Zr": -0.01}, "r²SCAN": {"Ga": -0.01, "O": 1.02, "Si": 0.0, "Zr": -0.01}, "PBEsol": {"Ga": -0.01, "O": 1.01, "Si": 0.0, "Zr": -0.01}}, "isotopes": {"⁶⁹Ga": {"I": "3/2", "γ/2π_MHz/T": 10.248, "Q_barn": 0.171, "natural_abundance_percent": 60.108, "tests_on_radicals": {"with s-like spin": {"all_electron_a_in_HSE06_MHz": 1783, "VASP's_error_percent": {"HSE06": -1, "r²SCAN": -3, "PBEsol": 0}}, "with pure p spin": {"all_electron_a_in_HSE06_MHz": -310, "VASP's_error_percent": {"HSE06": 22, "r²SCAN": 31, "PBEsol": 5}}, "VASP's_error_in_b_in_HSE06_percent": -2}}, "⁹¹Zr": {"I": "5/2", "γ/2π_MHz/T": -3.975, "Q_barn": -0.176, "natural_abundance_percent": 11.22, "tests_on_radicals": {"with pure d spin": {"all_electron_a_in_HSE06_MHz": 241, "VASP's_error_percent": {"HSE06": 16, "r²SCAN": 58}}, "with s-like spin": {"all_electron_a_in_HSE06_MHz": -255, "VASP's_error_percent": {"HSE06": -12, "r²SCAN": -9, "PBEsol": -10}}, "VASP's_error_in_b_in_HSE06_percent": 0}}, "¹⁷O": {"I": "5/2", "γ/2π_MHz/T": -5.774, "Q_barn": -0.0256, "natural_abundance_percent": 0.038, "tests_on_radicals": {"with s-like spin": {"all_electron_a_in_HSE06_MHz": -275, "VASP's_error_percent": {"HSE06": 3, "r²SCAN": 15, "PBEsol": 6}}, "with pure p spin": {"all_electron_a_in_HSE06_MHz": -58.8, "VASP's_error_percent": {"HSE06": 5, "r²SCAN": 69, "PBEsol": 19}}, "VASP's_error_in_b_in_HSE06_percent": 2}}, "²⁹Si": {"I": "1/2", "γ/2π_MHz/T": -8.465, "natural_abundance_percent": 4.6832, "tests_on_radicals": {"with s-like spin": {"all_electron_a_in_HSE06_MHz": -416, "VASP's_error_percent": {"HSE06": 1, "r²SCAN": -5, "PBEsol": 2}}, "with pure p spin": {"all_electron_a_in_HSE06_MHz": -145, "VASP's_error_percent": {"HSE06": 3, "r²SCAN": -15, "PBEsol": 8}}, "VASP's_error_in_b_in_HSE06_percent": -1}}}, "about_the_shells": "No symmetry was imposed on the runs. The approximate point group has those of the crystal's operations that keep the nearby atoms within 0.07 Å (0.2 Å in a flexible network, if its bonds match), and the main spins and their couplings within 15%, in HSE06 or on a mesh if one was run. Spins and tensors are averaged over it, since the supercell and its k-point often have less symmetry than the defect. Where they split like nuclei by more than that, the group found is too low. A shell is the nuclei of one element that lie about as far from the defect's middle and whose principal values match within about 5% of the largest, by symmetry or by chance. Its values are their mean, and its place, neighbours and axis are those of one of them. Only the defect's own atoms, those with the most spin and the most strongly coupled are given, and none that lies nearly as close to the defect's image in the next cell. The values are for one frozen structure, whose spin can be gathered on fewer atoms than ESR finds. A real centre that hops or tunnels between like distortions shows their average, and one on another of the host's sites may differ.", "approximate_point_group": "C1", "shells": [{"nucleus": "⁶⁹Ga", "count": 1, "role": "the defect's own", "place_Å": "-0.39 1.36 0.94", "from_the_nearest_atom_with_the_most_spin_Å": 1.93, "neighbours": "4 O at 1.75 to 1.93 Å", "spin_on_each_atom": {"HSE06": -0.01, "DD-PBE0": -0.009, "r²SCAN": -0.01, "PBEsol": -0.008}, "spin_in_its_sphere_in_HSE06": {"s": -0.004, "p": -0.01}, "isotropic_a_MHz": {"HSE06": -73.3, "DD-PBE0": -65.4, "r²SCAN": -76.5, "PBEsol": -70.1}, "axial_b_MHz": {"HSE06": -1.2, "DD-PBE0": -1.16, "r²SCAN": -1.12, "PBEsol": -0.58}, "principal_values_in_HSE06_MHz": [-75.7, -72.9, -71.4], "axis_of_b_in_HSE06": "0.50 0.80 0.33", "quadrupole_coupling_eQVzz/h_MHz": {"HSE06": 57.9, "DD-PBE0": 61.5, "r²SCAN": 54.3, "PBEsol": 51.4}, "η_in_HSE06": 0.48}, {"nucleus": "⁹¹Zr", "count": 1, "role": "the defect's own", "place_Å": "0.39 -1.36 -0.94", "from_the_nearest_atom_with_the_most_spin_Å": 2.05, "neighbours": "4 O at 1.90 to 2.05 Å", "spin_on_each_atom": {"HSE06": -0.006, "DD-PBE0": -0.005, "r²SCAN": -0.009, "PBEsol": -0.005}, "spin_in_its_sphere_in_HSE06": {"s": -0.001, "p": 0.002, "d": -0.01, "f": 0.001}, "isotropic_a_MHz": {"HSE06": 16.3, "DD-PBE0": 18.2, "r²SCAN": 13.2, "PBEsol": 14.1}, "axial_b_MHz": {"HSE06": -5.77, "DD-PBE0": -5.5, "r²SCAN": -5.98, "PBEsol": -6.07}, "principal_values_in_HSE06_MHz": [22.2, 22.0, 4.79], "axis_of_b_in_HSE06": "-0.25 0.70 -0.67", "quadrupole_coupling_eQVzz/h_MHz": {"HSE06": 21.5, "DD-PBE0": 23.2, "r²SCAN": 20.6, "PBEsol": 18.4}, "η_in_HSE06": 0.64}, {"nucleus": "¹⁷O", "count": 1, "role": "the one with the most spin in HSE06", "place_Å": "-1.01 -0.01 -0.27", "neighbours": "1 Ga at 1.93 Å and 1 Zr at 2.05 Å", "spin_on_each_atom": {"HSE06": 0.804, "DD-PBE0": 0.896, "r²SCAN": 0.721, "PBEsol": 0.608}, "spin_in_its_sphere_in_HSE06": {"s": 0.011, "p": 0.637}, "isotropic_a_MHz": {"HSE06": -40.5, "DD-PBE0": -52.2, "r²SCAN": -80.6, "PBEsol": -20.9}, "core's_part_of_a_in_HSE06_MHz": 101, "axial_b_MHz": {"HSE06": -118, "DD-PBE0": -130, "r²SCAN": -107, "PBEsol": -87.9}, "principal_values_in_HSE06_MHz": [-277, 78.2, 76.9], "axis_of_b_in_HSE06": "-0.16 -0.38 0.91", "quadrupole_coupling_eQVzz/h_MHz": {"HSE06": -13.7, "DD-PBE0": -15.3, "r²SCAN": -12.1, "PBEsol": -9.63}, "η_in_HSE06": 0.21}, {"nucleus": "¹⁷O", "count": 1, "place_Å": "-1.32 0.40 2.14", "from_the_nearest_atom_with_the_most_spin_Å": 2.46, "neighbours": "1 Si at 1.61 Å and 1 Ga at 1.80 Å", "spin_on_each_atom": {"HSE06": 0.164, "DD-PBE0": 0.09, "r²SCAN": 0.213, "PBEsol": 0.252}, "spin_in_its_sphere_in_HSE06": {"s": 0.005, "p": 0.146}, "isotropic_a_MHz": {"HSE06": -28.5, "DD-PBE0": -28.3, "r²SCAN": -37.6, "PBEsol": -18.5}, "core's_part_of_a_in_HSE06_MHz": 23.8, "axial_b_MHz": {"HSE06": -28.6, "DD-PBE0": -17.0, "r²SCAN": -36.0, "PBEsol": -40.2}, "principal_values_in_HSE06_MHz": [-85.7, 0.42, -0.21], "axis_of_b_in_HSE06": "0.05 0.40 0.92", "quadrupole_coupling_eQVzz/h_MHz": {"HSE06": -3.7, "DD-PBE0": -4.21, "r²SCAN": -3.2, "PBEsol": -2.96}, "η_in_HSE06": 0.31}, {"nucleus": "²⁹Si", "count": 1, "place_Å": "-2.85 0.61 2.60", "from_the_nearest_atom_with_the_most_spin_Å": 3.46, "neighbours": "4 O at 1.60 to 1.62 Å", "spin_on_each_atom": {"HSE06": 0.0, "DD-PBE0": 0.0, "r²SCAN": -0.001, "PBEsol": 0.0}, "spin_in_its_sphere_in_HSE06": {"s": -0.001, "p": -0.001, "d": 0.002}, "isotropic_a_MHz": {"HSE06": 7.86, "DD-PBE0": 4.44, "r²SCAN": 11.5, "PBEsol": 12.0}, "axial_b_MHz": {"HSE06": -0.63, "DD-PBE0": -0.44, "r²SCAN": -0.65, "PBEsol": -0.7}, "principal_values_in_HSE06_MHz": [8.75, 8.24, 6.6], "axis_of_b_in_HSE06": "0.98 -0.12 -0.14"}, {"nucleus": "²⁹Si", "count": 1, "place_Å": "-2.80 0.66 -2.85", "from_the_nearest_atom_with_the_most_spin_Å": 3.21, "neighbours": "4 O at 1.61 to 1.63 Å", "spin_on_each_atom": {"HSE06": 0.0, "DD-PBE0": 0.0, "r²SCAN": 0.0, "PBEsol": 0.0}, "isotropic_a_MHz": {"HSE06": 0.45, "DD-PBE0": 0.37, "r²SCAN": 0.63, "PBEsol": 0.68}, "axial_b_MHz": {"HSE06": -0.41, "DD-PBE0": -0.44, "r²SCAN": -0.39, "PBEsol": -0.36}, "principal_values_in_HSE06_MHz": [0.88, 0.85, -0.37], "axis_of_b_in_HSE06": "0.58 -0.17 0.80"}, {"nucleus": "²⁹Si", "count": 1, "place_Å": "2.13 -3.53 0.83", "from_the_nearest_atom_with_the_most_spin_Å": 4.84, "neighbours": "4 O at 1.60 to 1.62 Å", "spin_on_each_atom": {"HSE06": 0.0, "DD-PBE0": 0.0, "r²SCAN": 0.0, "PBEsol": 0.0}, "isotropic_a_MHz": {"HSE06": 0.62, "DD-PBE0": 0.47, "r²SCAN": 1.03, "PBEsol": 1.27}, "axial_b_MHz": {"HSE06": -0.13, "DD-PBE0": -0.13, "r²SCAN": -0.13, "PBEsol": -0.14}, "principal_values_in_HSE06_MHz": [0.79, 0.72, 0.36], "axis_of_b_in_HSE06": "-0.60 0.79 -0.10"}, {"nucleus": "²⁹Si", "count": 1, "place_Å": "2.13 0.67 -2.96", "from_the_nearest_atom_with_the_most_spin_Å": 4.18, "neighbours": "4 O at 1.60 to 1.62 Å", "spin_on_each_atom": {"HSE06": 0.0, "DD-PBE0": 0.0, "r²SCAN": 0.0, "PBEsol": 0.0}, "isotropic_a_MHz": {"HSE06": -0.26, "DD-PBE0": -0.43, "r²SCAN": -0.07, "PBEsol": 0.04}, "axial_b_MHz": {"HSE06": -0.23, "DD-PBE0": -0.24, "r²SCAN": -0.21, "PBEsol": -0.2}, "principal_values_in_HSE06_MHz": [-0.72, -0.1, 0.04], "axis_of_b_in_HSE06": "0.66 0.40 -0.63"}], "agreement_between_methods": {"about": "Each is against HSE06. The overlap is 1 − Σ|s − s′|/Σ(|s| + |s′|) over all atoms, and is 1 where their spins are the same. The counts and the mean are over the shells above that have a principal value of 5 MHz or more in HSE06, and the mean is of the changes' sizes, in the principal value whose axis lies nearest to that of HSE06's largest.", "DD-PBE0": {"overlap_of_the_atoms'_spins": 0.91, "shells_with_the_same_sign_of_a": "5 of 5", "same_strongest_shell": true, "mean_change_in_the_largest_principal_value_percent": 20}, "r²SCAN": {"overlap_of_the_atoms'_spins": 0.92, "shells_with_the_same_sign_of_a": "5 of 5", "same_strongest_shell": true, "mean_change_in_the_largest_principal_value_percent": 19}, "PBEsol": {"overlap_of_the_atoms'_spins": 0.81, "shells_with_the_same_sign_of_a": "5 of 5", "same_strongest_shell": true, "mean_change_in_the_largest_principal_value_percent": 21}}, "host_crystal": {"space_group": "P3_221", "primitive_cell_Å": ["4.9192 0.0000 0.0000", "-2.4596 4.2602 0.0000", "0.0000 0.0000 5.4160"], "supercell_matrix": [[-2, 1, 0], [-2, -3, 0], [2, 1, 2]], "nearest_image_Å": 13}, "run_times": ["a rough start in PBEsol or PBEsol+U, an HSE06 relaxation, and the couplings in HSE06 and then in the three other methods, in VASP (144 atoms): 7,181 s on 16 vCPUs (AMD EPYC)."]}